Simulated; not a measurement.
{"formula": "AgRhF4", "space_group": "C2/c", "property": "dielectric response", "method": {"name": "r²SCAN perturbation theory, at 0 K", "program": "dft", "known_error": "In our tests against measurements, in r²SCAN, electronic permittivities under 5, in transition metals' compounds, were typically 10% off (4 crystals), and static ones under 20 were 4% off (85, mostly measured at room temperature)."}, "notes": ["The indices and the reflectance, at normal incidence, hold well below the gap and above the vibrations, and the polarisability is by Clausius and Mossotti's relation. A single permittivity is a mean over directions, and the single index and the reflectance follow from the mean electronic permittivity. The principal indices are listed lowest first, and the birefringence is their spread.", "Tensors have x along a and y in the plane of a and b, and a Born tensor is that of the atom at its site's listed position, with a row for each direction of the field. An element's sites are numbered in the structure's order.", "The listed frequencies are harmonic, at Γ and transverse, with each degenerate set given once. Stability away from Γ wasn't calculated.", "The remaining notes are on the crystal's structure and ground state.", "r²SCAN puts Cu's and Ag's filled d levels too high, so such a compound's gap is typically 1 to 2 eV too narrow, and can close."], "structure": {"cell": {"a": 7.346, "b": 11.156, "c": 5.335, "beta": 127.99}, "sites": [["Ag", "4e", 0, 0.1803, 0.25], ["Rh", "4e", 0, 0.5668, 0.25], ["F", "8f", 0.1803, 0.3126, 0.7269], ["F", "8f", 0.1916, 0.4417, 0.2253]], "relaxed_in": "r²SCAN", "starting_structure": "a calculated one from the Alexandria database"}, "values": {"static_permittivity": 6.71, "electronic_permittivity": 3.61, "ionic_permittivity": 3.09, "refractive_index": 1.9, "principal_refractive_indices": [1.82, 1.825, 2.046], "birefringence": 0.226, "reflectance_below_the_gap": 0.096, "electronic_polarisability_Å3_per_formula_unit": 9.57, "static_permittivity_tensor": [[5.61, 0, -0.72], [0, 8.02, 0], [-0.72, 0, 6.48]], "electronic_permittivity_tensor": [[3.99, 0, -0.36], [0, 3.31, 0], [-0.36, 0, 3.53]], "born_charges_e": [{"site": "Ag", "mean": 1.35, "tensor": [[1.44, 0, 0.03], [0, 1.27, 0], [0.03, 0, 1.33]]}, {"site": "Rh", "mean": 2.73, "tensor": [[2.8, 0, -0.93], [0, 2.71, 0], [-1.0, 0, 2.69]]}, {"site": "F1", "mean": -0.94, "tensor": [[-1.18, 0.66, 0.06], [0.55, -1.1, -0.14], [0.14, -0.18, -0.54]]}, {"site": "F2", "mean": -1.1, "tensor": [[-0.94, 0.64, 0.39], [0.6, -0.88, -0.2], [0.35, -0.23, -1.46]]}], "infrared_active_frequencies_cm-1": [59, 80, 95, 164, 174, 215, 227, 257, 271, 432, 435, 466, 478, 531, 543], "permittivity_that_each_adds": [1.23, 0.51, 0.21, 0.05, 0.09, 0.08, 0.02, 0.0, 0.02, 0.03, 0.22, 0.12, 0.26, 0.11, 0.15], "other_optical_frequencies_cm-1": [22, 48, 84, 145, 148, 180, 189, 217, 240, 267, 270, 290, 409, 422, 457, 461, 544, 553], "highest_polar_longitudinal_frequency_cm-1": 582}, "ground_state": {"method": "r²SCAN", "program": "dft", "energy_above_hull_meV_per_atom": 48, "magnetic_order": "none"}, "notes_on_the_results": {"notes": ["Of the 3.09 that the ions add to the mean permittivity, 1.23 comes from the vibration at 59 cm⁻¹ (kinetic energy 60% Ag, 22% F and 18% Rh), 0.51 from that at 80 cm⁻¹ (47% Ag, 36% F and 17% Rh) and 0.26 from that at 478 cm⁻¹ (70% F and 30% Rh). The polar vibrations' mean frequency, weighted by what each adds and taken over inverse squares, is 82 cm⁻¹.", "The lowest optical vibration's kinetic energy is 68% Ag and 27% F, and the highest one's 85% F and 15% Rh.", "The structure's symmetry forbids piezoelectricity.", "The remaining notes are on the crystal's structure and ground state.", "Another structure of this formula, one built by analogy with a form of LiCoF₄, in space group P2_1/c, lies 43 meV per atom below the crystal."]}, "run_times": {"this_property": ["r²SCAN DFPT Γ-point phonons, permittivity and Born charges with their ground state (12 atoms, 90 k-points, further k-points of its own for the field's response): 32 s on 16 vCPUs (Intel Xeon)."]}}